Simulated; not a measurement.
{"formula": "TlI", "space_group": "Cmcm", "property": "relaxed structure and formation energy", "method": {"name": "r²SCAN+rVV10", "program": "our DFT code"}, "notes": ["A learned potential took the relaxation's first steps, and DFT finished it. No distortion of lower symmetry was looked for, except any that an order of spins or orbitals brings, so the crystal may be unstable against one.", "The values with spin–orbit coupling rest on a further run, with no atom moved. All the others leave it out. In our tests on six compounds, our DFT code and VASP differed by 0.01 eV per atom on average in the coupling's effect on the formation energy.", "The hull is built from a list of measured and predicted phases of these elements, in the same method. Most of those were relaxed by a learned potential and then loosely by DFT, which in a few left the potential's cell as it was.", "Without spin–orbit coupling, which lowers free atoms of Tl, Pb, Bi and Po, the cohesive energy is too high.", "The formation energy is relative to hcp Tl and solid I₂.", "Without spin–orbit coupling, the gap in r²SCAN+rVV10 of a halide of Tl or Pb is typically about 10% too narrow.", "With spin–orbit coupling a gap in r²SCAN+rVV10 is usually too narrow, so it needn't be nearer the real one than the gap without."], "structure": {"cell": {"a": 4.598, "b": 12.843, "c": 5.174}, "sites": [["Tl", "4c", 0, 0.1041, 0.25], ["I", "4c", 0, 0.3625, 0.25]], "relaxed_in": "r²SCAN+rVV10", "before_relaxation": {"source": "a measured one from the Crystallography Open Database", "space_group": "Cmcm", "cell": {"a": 4.582, "b": 12.92, "c": 5.251}, "sites": [["Tl", "4c", 0, 0.108, 0.25], ["I", "4c", 0, 0.3667, 0.25]]}}, "values": {"formation_energy_eV_per_atom": -0.724, "energy_above_hull_meV_per_atom": 0, "cohesive_energy_eV_per_atom": 2.63, "band_gap_eV": 2.4, "gap_is_direct": true, "least_direct_gap_eV": 2.4, "density_g_per_cm3": 7.2, "volume_Å3_per_atom": 38.19, "magnetic_order": "none", "formation_energy_with_spin_orbit_eV_per_atom": -0.641, "band_gap_with_spin_orbit_eV": 1.87, "least_direct_gap_with_spin_orbit_eV": 2.04, "dimensions_of_bonding": 3, "is_polar": false, "nearest_neighbours_Å": {"Tl–I": 3.32}, "neighbours": {"Tl": "7 I (1 at 3.32, 4 at 3.49 and 2 at 3.86 Å) and 2 Tl at 3.72 Å", "I": "7 Tl (1 at 3.32, 4 at 3.49 and 2 at 3.86 Å)"}, "lowest_mixture_of_other_formulas": [{"formula": "Tl5I6", "space_group": "C2/m", "share_of_atoms": 0.917, "formation_energy_eV_per_atom": -0.602, "structure_is_from": "Alexandria"}, {"formula": "Tl", "share_of_atoms": 0.083}], "energy_above_that_mixture_meV_per_atom": -172}, "measured": ["Measured at an unlisted temperature: a = 4.582 Å, b = 12.920 Å and c = 5.251 Å (Wyckoff, Crystal Structures, volume 1, 1963; COD 9008981). The relaxed volume is 1.7% smaller. In the measured cell, the relaxed fractional coordinates put every atom within 0.06 Å of its measured place.", "The measured band gap is 2.87 eV, as the lowest exciton, at 2 K, from reflection spectra, on a single crystal, taken here to be of the form with space group Cmcm (Ohno et al., Journal of the Physical Society of Japan, 1986).", "The measured Debye temperature is 103 K, from the low-temperature heat capacity, on a polycrystal (Lawless, Physical Review B, 1984).", "The measured standard entropy is 63.8 J/(K·mol of atoms), at 298 K (quoted by the CRC Handbook of Chemistry and Physics, 2000).", "The measured static permittivity is 21.2, in one direction, at 293 K, by dielectric measurement at 10 kHz, on a crystal of poor quality (assessed by Young and Frederikse, Journal of Physical and Chemical Reference Data, 1973).", "A measured gap includes the effects of vibrations and of spin–orbit coupling, which usually narrow it, and an optical one is lower again by the exciton's binding. Where the gap is indirect, a value that isn't said to be direct or indirect may be the lowest direct gap.", "Measured: band gap 2.8 eV.", "Measured: band gap 2.79 eV.", "Measured: cohesive energy 425 kJ/mol (heats of formation).", "Measured: cohesive energy 2.1 eV per atom.", "Measured: density 7.1 g/cm³ (298 K).", "Measured: density 7.09 g/cm³ (specific gravity).", "Measured: formation enthalpy -29.7 kcal/mol (298 K).", "Measured: formation enthalpy -124.3 kJ/mol (298 K).", "Measured: volume 38.86 Å³/atom (diffraction)."], "notes_on_the_results": {"notes": ["Through its 7 I, Tl shares faces with 4 Tl, edges with 10 Tl, and corners with 8 Tl.", "Another structure of this formula, one from the Materials Project in space group Pm-3m, lies 9 meV per atom above the crystal.", "The relaxed crystal is itself among the listed phases, one from the Materials Project, and the Materials Project or the COD lists a sample in its space group.", "No moments survive from a start with parallel spins.", "The band gap is direct, at a point near k = (0, 0.99, 0.39). Here k is in the reciprocal axes of the conventional cell."], "on_the_method": {"known_error": "On compounds with a large volume per atom in our tests, it missed measured formation enthalpies by 0.06 eV per atom and volumes by 1.7% on average. Its competing phases and elements may have used any of our builds. Put on one zero, their energies agreed within 0.13 meV per atom in nine of ten, but about one magnetic run in fifty ended in another state."}}, "run_times": {"relaxation_and_ground_state": ["Our DFT code, r²SCAN+rVV10 single point, 2 runs (4 atoms): 6 s (48 k-points) and 10 s (75 k-points, spin-polarised) on 4 vCPUs (AMD EPYC).", "Our DFT code, r²SCAN+rVV10 relaxation, 2 runs (4 atoms): 15 s (75 k-points, 8 steps) and 16 s (240 k-points, 4 steps) on 4 vCPUs (AMD EPYC).", "Our DFT code, r²SCAN+rVV10 single point with band energies, 3 runs (4 atoms, 75 k-points): from 6 s (bands at 22 k-points) to 13 s (bands at 83 k-points) on 4 vCPUs (AMD EPYC), summing to 27 s.", "Our DFT code, r²SCAN+rVV10+SOC single point with band energies (4 atoms, 48 k-points, bands at 12 k-points): 10 s on 4 vCPUs (AMD EPYC).", "Our DFT code, r²SCAN+rVV10+SOC single point with band energies (4 atoms, 48 k-points, with a search for the band edges over many further k-points): 7 s on 16 vCPUs (AMD EPYC).", "Together these used 7.5 vCPU-minutes."]}}